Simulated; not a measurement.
{"formula": "Ti3Pt", "space_group": "Pm-3n", "property": "a calculation that gave no result", "of": {"calculation": "magnetocrystalline anisotropy", "settings": {"functional": "r2SCAN", "self-consistent": false}}, "method": {"name": "magnetocrystalline anisotropy, for the crystal as relaxed in r²SCAN", "program": "dft"}, "caution": "The crystal's structure or ground state is in some doubt; see the notes after the results.", "structure": {"cell": {"a": 5.034}, "sites": [["Ti", "6c", 0.25, 0, 0.5], ["Pt", "2a", 0, 0, 0]], "relaxed_in": "r²SCAN", "starting_structure": "a measured one from the Crystallography Open Database"}, "ground_state": {"method": "r²SCAN", "program": "dft", "energy_above_hull_meV_per_atom": 0, "magnetic_order": "ferrimagnetic", "kind_of_order_is_decided_in_this_method": false}, "notes_on_the_results": {"notes": ["The anisotropy is not settled, since the spins' response to spin–orbit coupling could not be solved.", "The remaining notes are on the crystal's structure and ground state.", "The magnetic order is undecided, since the lowest states are too close to rank with confidence. DFT often gives a metal weak moments that the real one lacks, so this one's may not be real."]}, "run_times": {"this_calculation": ["r²SCAN single point with force-theorem magnetic anisotropy, stopped by an error (8 atoms, 500 k-points, spin-polarised): 29 s on 16 vCPUs (AMD EPYC)."]}}